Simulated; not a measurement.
{"material": "amorphous SiO₂/largely crystalline HfO₂ with an oxide layer of 50% Ca and 50% Na", "family": "dipole layers between amorphous silica and largely crystalline hafnia", "design": {"dopant": "Na", "codopant": "Ca", "share": 50}, "added_cations_1e14_per_cm2": {"Ca": 3.63, "Na": 3.63}, "method": "Learned potentials made this structure. NEP89 quenched the two films, and PET-MAD relaxed them, and then, with every mass set to 25 u, melted the middle of the stack at 5000 K, held it at 3200 K for 4.5 ps, cooled it to 1400 K in 9 ps and then to 100 K, and relaxed it. r²SCAN at 500 eV (PAW, Γ point, dipole correction) then relaxed it for up to 12 steps, towards 0.12 eV/Å. Atoms tagged 0 stayed where the potentials put them, and those tagged 2 moved as one body. The undoped stacks' and crystalline oxides' values were calculated beforehand in the DFT code, with the same PAW files. A threshold shift is the vacuum step of a blank, which is the same stack with a layer of HfO₂, less this stack's.", "check_against_measurements": "This method missed its check: for six elements, differences between mean shifts were 0.32 V off, where 0.25 was allowed and predicting no change gives 0.44. That supports a large change's direction, and not its size. The other quantities are unchecked. No measured shift was compared for Ca. No measured shift was compared for Na.", "limits": "There is no silicon channel, gate metal or fixed charge, and the layer was put at the interface by hand. The potentials have no explicit long-range electrostatics. PET-MAD's energies favour large dipoles more than r²SCAN's do, so it probably exaggerates differences between layers. The slab's free faces can set its gap. The melt's height is fixed by an assumed volume for each oxide, which the added thickness mostly repeats.", "note": "This is one small glass. Its step scatters from glass to glass by 0.6 to 1.2 V, depending on the layer, so only the mean of many is a prediction. A state's shares are as the DFT code divides it among the atoms, and another division would give other shares.", "zero_of_the_shifts": "The blank only adds HfO₂ to HfO₂, which should shift nothing, yet its vacuum step lies 0.26 ± 0.05 V from that of the stack with no layer, for an unknown cause. So the zero of these shifts is unsure by about that much, and those from the blank were mostly more negative than the measured ones.", "threshold_shift_of_all_cells_V": {"mean": -1.185, "standard_error": 0.087, "cells": 128, "mean_from_the_stack_with_no_layer": -0.92}, "r2SCAN": {"vacuum_step_hafnia_less_silica_eV": 0.745, "slab_gap_eV": 3.433, "highest_filled_state_shares": {"Si": 0.03, "O": 0.93, "Hf": 0.0, "Ca": 0.04, "Na": 0.0}, "lowest_empty_state_shares": {"Si": 0.24, "O": 0.63, "Hf": 0.0, "Ca": 0.01, "Na": 0.11}, "threshold_shift_V": -1.596, "largest_force_left_eV_per_angstrom": 0.115, "dopants": {"Ca": {"effective_coordination_number": 4.5, "oxygen_bond_angstrom": 2.3, "share_of_its_oxygens_on_Si": 0.64, "share_of_its_oxygens_on_Hf": 0.43}, "Na": {"effective_coordination_number": 4.33, "oxygen_bond_angstrom": 2.395, "share_of_its_oxygens_on_Si": 0.41, "share_of_its_oxygens_on_Hf": 0.65}}, "Si_O_Si_bridges": 42, "oxygens_on_one_Si": 12, "O_O_bonds": 0}, "structure_from_the_learned_potentials": {"cell_angstrom": [10.5, 10.5, 28.0], "elements": "Si O Si O O O O O O Si O O O O Si Si O Si O Si O O O O Si O Si Si O O Si O O Si Si Si O O O Si O Si O O O Si Si Si Si O O O O O O O O O O O Si Si O O Si O O Si O O O O O O O Hf Hf O O Hf O O O Hf O O Hf O Hf O O Hf O Hf O O Hf Hf O O Hf O O Hf O O O O Hf Hf Hf O O O O O Hf O Hf O O O O O O O O Hf Hf O O O Hf Hf Hf O O O O O O Hf Hf O Ca O Ca O Na O O O Ca Na Na Ca O Na", "tags": "00010100001101010001111001111001111101100101001000011001000111011110001111212111112121212121211111221211212122221112212222211211122122121222122211111111111111", "positions_angstrom": [[9.522, 5.212, 6.234], [1.116, 10.161, 7.445], [8.882, 2.516, 6.228], [9.449, 7.658, 12.078], [2.77, 6.05, 5.402], [8.289, 3.894, 12.585], [8.828, 3.955, 5.451], [6.67, 3.954, 8.8], [2.35, 8.626, 5.52], [1.227, 9.735, 5.855], [1.556, 7.137, 12.399], [6.914, 6.674, 12.086], [7.623, 1.512, 5.96], [4.232, 8.429, 9.763], [9.323, 7.994, 6.174], [3.364, 4.48, 9.008], [2.025, 3.406, 5.14], [4.542, 7.228, 8.685], [2.175, 1.933, 7.19], [3.598, 9.766, 10.478], [8.312, 0.942, 10.39], [0.001, 5.188, 11.882], [10.465, 2.654, 11.842], [5.944, 7.46, 7.866], [6.15, 8.318, 6.486], [6.027, 2.443, 10.734], [7.906, 7.668, 11.393], [9.715, 7.898, 9.264], [2.799, 0.278, 9.334], [8.635, 5.38, 7.602], [1.447, 2.0, 5.733], [7.404, 9.207, 11.515], [2.706, 0.152, 16.8], [7.906, 0.215, 11.83], [9.8, 6.078, 15.883], [9.505, 3.892, 11.546], [1.71, 0.561, 5.012], [4.199, 3.072, 9.027], [3.827, 7.63, 13.589], [3.375, 7.465, 5.97], [9.518, 6.581, 5.392], [5.248, 1.498, 11.815], [7.717, 8.217, 6.066], [4.404, 5.763, 9.325], [3.365, 7.484, 7.596], [2.111, 4.739, 6.116], [2.484, 8.308, 13.045], [8.258, 4.146, 8.577], [6.875, 0.624, 7.127], [3.033, 4.495, 7.411], [9.944, 7.774, 7.68], [6.606, 0.96, 12.638], [8.999, 4.197, 9.995], [5.924, 9.937, 6.579], [8.842, 2.826, 7.825], [0.185, 1.278, 8.993], [4.935, 7.755, 5.515], [0.576, 4.932, 6.614], [10.242, 9.147, 5.486], [2.706, 9.355, 11.758], [9.255, 0.381, 9.198], [5.743, 2.733, 9.213], [5.98, 1.523, 8.119], [9.866, 9.459, 9.642], [0.234, 6.734, 11.593], [8.268, 7.38, 9.804], [9.107, 0.28, 12.846], [1.67, 0.915, 8.342], [10.326, 1.927, 5.856], [8.086, 10.448, 7.972], [0.396, 7.08, 10.005], [2.256, 4.426, 10.098], [5.356, 8.905, 15.56], [4.827, 1.855, 15.549], [1.446, 4.743, 22.983], [3.092, 0.171, 18.746], [8.451, 6.188, 21.453], [7.927, 0.131, 15.314], [8.592, 6.391, 19.279], [10.198, 7.656, 18.877], [1.396, 1.142, 19.338], [1.022, 3.819, 18.281], [6.694, 2.352, 20.977], [10.079, 2.619, 18.872], [1.44, 2.299, 22.921], [0.485, 4.968, 15.618], [3.195, 3.595, 22.56], [1.599, 6.322, 19.168], [6.696, 3.602, 22.564], [4.874, 6.131, 19.325], [4.949, 9.993, 22.98], [5.282, 3.798, 15.826], [10.193, 7.595, 20.962], [3.447, 7.42, 18.885], [8.513, 1.102, 19.274], [9.019, 9.038, 18.351], [5.972, 0.26, 15.677], [1.633, 9.032, 16.402], [6.699, 10.322, 21.167], [8.452, 10.0, 22.978], [6.693, 2.099, 18.869], [3.199, 5.066, 21.168], [8.614, 5.408, 16.744], [8.826, 0.135, 17.208], [10.196, 10.321, 21.156], [3.293, 4.285, 16.682], [3.194, 2.345, 20.972], [9.18, 6.866, 14.665], [4.949, 0.936, 21.458], [10.199, 8.848, 22.546], [1.447, 0.933, 21.445], [10.188, 2.349, 20.966], [4.784, 1.305, 19.29], [4.311, 9.116, 18.75], [5.89, 3.663, 17.874], [8.447, 2.307, 22.929], [4.949, 6.184, 21.456], [1.611, 8.87, 18.499], [3.2, 8.847, 22.55], [6.709, 7.6, 20.971], [3.203, 7.593, 20.967], [3.201, 10.318, 21.159], [4.943, 4.745, 22.988], [3.014, 7.174, 16.735], [5.949, 6.095, 16.696], [1.449, 7.552, 22.915], [7.072, 3.482, 15.157], [1.705, 5.282, 17.186], [7.234, 5.345, 18.123], [8.459, 7.556, 22.928], [6.698, 5.072, 21.174], [6.736, 0.626, 17.474], [8.447, 0.94, 21.451], [1.448, 6.179, 21.449], [4.657, 7.045, 15.458], [4.942, 2.302, 22.934], [8.247, 3.616, 18.843], [4.954, 7.552, 22.926], [8.448, 4.75, 22.985], [10.198, 5.066, 21.164], [5.024, 5.322, 14.412], [6.704, 8.85, 22.556], [10.194, 3.596, 22.556], [1.45, 9.993, 22.97], [9.609, 9.042, 14.106], [1.654, 8.932, 14.297], [7.436, 5.417, 13.928], [4.827, 0.177, 10.917], [3.705, 3.733, 19.148], [10.37, 9.758, 16.141], [9.929, 1.78, 17.084], [0.224, 7.05, 16.927], [8.562, 2.198, 14.028], [4.091, 0.538, 7.314], [4.775, 6.121, 12.109], [2.041, 3.24, 11.904], [4.013, 2.197, 12.485], [1.787, 2.209, 16.384]]}, "structure_after_r2SCAN": {"cell_angstrom": [10.5, 10.5, 28.0], "elements": "Si O Si O O O O O O Si O O O O Si Si O Si O Si O O O O Si O Si Si O O Si O O Si Si Si O O O Si O Si O O O Si Si Si Si O O O O O O O O O O O Si Si O O Si O O Si O O O O O O O Hf Hf O O Hf O O O Hf O O Hf O Hf O O Hf O Hf O O Hf Hf O O Hf O O Hf O O O O Hf Hf Hf O O O O O Hf O Hf O O O O O O O O Hf Hf O O O Hf Hf Hf O O O O O O Hf Hf O Ca O Ca O Na O O O Ca Na Na Ca O Na", "tags": "00010100001101010001111001111001111101100101001000011001000111011110001111212111112121212121211111221211212122221112212222211211122122121222122211111111111111", "positions_angstrom": [[9.522, 5.212, 6.234], [1.116, 10.161, 7.445], [8.882, 2.516, 6.228], [9.587, 7.672, 11.959], [2.77, 6.05, 5.402], [8.491, 3.743, 12.614], [8.828, 3.955, 5.451], [6.67, 3.954, 8.8], [2.35, 8.626, 5.52], [1.227, 9.735, 5.855], [1.706, 7.045, 12.203], [7.04, 6.648, 12.072], [7.623, 1.512, 5.96], [4.275, 8.443, 9.736], [9.323, 7.994, 6.174], [3.381, 4.486, 9.006], [2.025, 3.406, 5.14], [4.542, 7.228, 8.685], [2.175, 1.933, 7.19], [3.632, 9.788, 10.417], [8.285, 0.924, 10.372], [0.051, 5.161, 11.846], [10.679, 2.642, 11.623], [5.944, 7.46, 7.866], [6.15, 8.318, 6.486], [6.059, 2.431, 10.738], [8.0, 7.688, 11.404], [9.73, 7.907, 9.258], [2.85, 0.283, 9.268], [8.635, 5.38, 7.602], [1.447, 2.0, 5.733], [7.54, 9.224, 11.677], [2.811, 0.132, 16.546], [7.955, 0.286, 11.874], [9.971, 6.083, 15.588], [9.623, 3.819, 11.491], [1.71, 0.561, 5.012], [4.209, 3.074, 9.027], [3.95, 7.61, 13.357], [3.375, 7.465, 5.97], [9.518, 6.581, 5.392], [5.256, 1.489, 11.806], [7.717, 8.217, 6.066], [4.44, 5.757, 9.307], [3.365, 7.484, 7.596], [2.111, 4.739, 6.116], [2.571, 8.249, 12.875], [8.258, 4.146, 8.577], [6.875, 0.624, 7.127], [3.033, 4.495, 7.411], [9.944, 7.774, 7.68], [6.574, 0.918, 12.674], [8.996, 4.187, 9.994], [5.924, 9.937, 6.579], [8.842, 2.826, 7.825], [0.175, 1.279, 8.959], [4.935, 7.755, 5.515], [0.576, 4.932, 6.614], [10.242, 9.147, 5.486], [2.7, 9.37, 11.652], [9.261, 0.375, 9.201], [5.753, 2.731, 9.221], [5.98, 1.523, 8.119], [9.911, 9.468, 9.635], [0.322, 6.682, 11.491], [8.26, 7.454, 9.788], [9.208, 0.47, 12.8], [1.67, 0.915, 8.342], [10.326, 1.927, 5.856], [8.086, 10.448, 7.972], [0.411, 7.011, 9.897], [2.284, 4.485, 10.1], [5.443, 8.942, 15.278], [4.849, 1.837, 15.286], [1.543, 4.756, 22.699], [3.206, 0.169, 18.484], [8.548, 6.201, 21.169], [8.051, 0.01, 15.092], [8.707, 6.36, 18.975], [10.302, 7.626, 18.614], [1.467, 1.158, 19.022], [1.05, 3.816, 17.937], [6.791, 2.365, 20.693], [10.192, 2.559, 18.568], [1.536, 2.312, 22.637], [0.681, 5.009, 15.275], [3.291, 3.608, 22.276], [1.697, 6.301, 18.884], [6.793, 3.615, 22.28], [4.947, 6.128, 19.038], [5.046, 10.006, 22.696], [5.326, 3.736, 15.611], [10.29, 7.608, 20.678], [3.55, 7.433, 18.623], [8.604, 1.074, 18.976], [9.106, 8.997, 18.123], [6.079, 0.284, 15.308], [1.729, 9.019, 16.185], [6.796, 10.335, 20.883], [8.548, 10.013, 22.694], [6.779, 2.1, 18.578], [3.296, 5.079, 20.884], [8.81, 5.329, 16.415], [8.876, 0.084, 16.99], [10.292, 10.334, 20.872], [3.394, 4.242, 16.477], [3.29, 2.358, 20.688], [9.295, 6.895, 14.423], [5.046, 0.949, 21.174], [10.296, 8.862, 22.262], [1.543, 0.946, 21.161], [10.284, 2.362, 20.682], [4.888, 1.306, 19.012], [4.427, 9.121, 18.475], [5.957, 3.693, 17.649], [8.544, 2.32, 22.645], [5.046, 6.197, 21.172], [1.728, 8.857, 18.267], [3.297, 8.86, 22.266], [6.806, 7.613, 20.687], [3.299, 7.606, 20.683], [3.298, 10.331, 20.875], [5.04, 4.758, 22.704], [3.16, 7.156, 16.474], [6.169, 6.145, 16.386], [1.545, 7.565, 22.632], [7.163, 3.392, 15.083], [1.828, 5.284, 16.927], [7.411, 5.297, 17.801], [8.555, 7.569, 22.644], [6.795, 5.086, 20.89], [6.809, 0.692, 17.134], [8.544, 0.953, 21.167], [1.545, 6.192, 21.165], [4.807, 7.05, 15.223], [5.038, 2.315, 22.65], [8.365, 3.578, 18.532], [5.051, 7.566, 22.642], [8.545, 4.763, 22.701], [10.294, 5.08, 20.88], [5.1, 5.26, 14.205], [6.801, 8.863, 22.272], [10.291, 3.609, 22.272], [1.546, 10.006, 22.687], [9.696, 9.099, 13.937], [1.718, 8.844, 14.109], [7.558, 5.337, 13.87], [4.865, 0.18, 10.881], [3.87, 3.784, 18.897], [10.487, 9.764, 15.95], [9.944, 1.779, 16.727], [0.357, 7.046, 16.654], [8.882, 2.23, 14.252], [4.103, 0.703, 7.207], [4.918, 6.029, 11.98], [2.127, 3.41, 11.981], [4.02, 2.214, 12.436], [1.934, 2.196, 16.183]]}, "run_times": ["melt and quench of 2 cells with the learned potential PET-MAD, 64 runs (158 atoms): 2,185 to 5,118 s each on 4 vCPUs (AMD EPYC, Intel Xeon).", "r²SCAN relaxation, 128 runs (158 atoms): 114 to 1,376 s each on 16 vCPUs (AMD EPYC, Intel Xeon).", "HSE06 single point, 4 runs (158 atoms): 381 to 628 s each on 16 vCPUs (AMD EPYC)."]}